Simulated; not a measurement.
{"material": "LaGa₀.₅Sc₀.₅O₃/YScO₃ on YScO₃(001)", "family": "junctions of perovskite oxides", "design": {"substrate": "YScO3", "face": "001", "first": "LaGa0.5Sc0.5O3", "second": "YScO3"}, "junction": "LaGa₀.₅Sc₀.₅O₃/YScO₃ on YScO₃(001)", "structure": "perovskite", "substrate": "YScO₃", "face": "(001)", "method": {"program": "dft", "version": "0.2.0 for most permittivities and relaxations of superlattices", "settings": "PAW at 520 eV. Each layer is relaxed in r²SCAN as a strained bulk crystal. Its band edges are those of a dielectric-dependent hybrid, which is PBE0 with its share of exact exchange set once to the inverse of the layer's electronic permittivity in r²SCAN. r²SCAN adds the shifts from a finer k-mesh and from spin–orbit coupling. The potentials at the atoms of an r²SCAN superlattice line up the two layers, whose middles are held while the interfaces relax, and the barriers are the mean of its two interfaces'."}, "check_against_measurements": {"summary": "The barrier for holes was compared with five measured junctions (Schafranek et al., 2011; Treske et al., 2015; Baniecki et al., 2017; Kim et al., 2019; Hoffmann et al., 2026), which are too few for a verdict. Two of the five are photoemission values that their authors think 0.3 and 0.4 eV too small, and two more junctions were left out since laboratories disagree. Its mean error was 0.58 eV in a value, more than the measured values' mean size of 0.34 eV, and 0.43 eV in a change between two junctions, which beats predicting no change (0.73 eV) only through one of the five. Two barriers calculated as 1.1 eV were measured as 0.16 and 0.30 eV, and one calculated as −0.54 eV as 0.15 eV. HSE06, which hadn't been chosen beforehand, did better on the same five, with 0.37 eV in a value and 0.16 eV in a change. The barrier for electrons did worse than predicting no change, with a mean error of 1.2 eV on six junctions, whose values were derived from valence offsets and gaps, or from tunnelling fits that their authors call underestimates (Kim et al., 2017 and 2019; Cho et al., 2021). Alloys and the gaps are unchecked.", "properties": {"barrier for holes": {"bar": "missed, with too few cases, an error in a change of 0.43 eV, against a bar of 0.35 and 0.73 for predicting no change, and an error in a value of 0.58 eV, against a bar of 0.17", "least_change_taken_as_resolved": "0.75 eV"}}, "failed": {"barrier for electrons": "an error in a change of 0.83 eV, against a bar of 0.13 and 0.27 for predicting no change"}}, "warnings": "An alloy is one small ordered cell, the interfaces are undoped, and the atoms don't vibrate. Whether a layer could be grown, or would relax its strain, separate or take another structure, is untested. Each bulk layer keeps a centre of inversion, so a ferroelectric is calculated unpolarised. The superlattice's free planes can polarise. In five junctions with a titanate, barring their moves in the plane changed the r²SCAN line-up by up to 0.05 eV. Relaxed in the DFT code's r²SCAN, eleven alloys' lattice constants lay from 0.1% below to 0.8% above the interpolated ones, so an alloy's strains can be out by that much. Two B cations in equal amounts are in rock-salt order, whose gap may be far from a random alloy's. The layers share an AO plane at one interface and a BO₂ plane at the other, and the barriers are the mean of the two. Those planes leave no charge even where the cations' valences differ, so any electron gas is left out.", "definitions": "The barrier for electrons is the second layer's conduction edge less the first's, and that for holes is the first's valence edge less the second's. Of the four methods, the last is the result, and the only one that the check against measurements speaks of. The substrate only sets the lattice in the plane. Strain is positive under tension, against a lattice that in an alloy is interpolated linearly between calculated ones.", "barriers_from_the_first_layer_into_the_second_eV": {"r²SCAN": {"electrons": 0.083, "holes": -0.037}, "HSE06": {"electrons": 0.009, "holes": -0.061}, "dielectric-dependent hybrid": {"electrons": 0.067, "holes": 0.024}, "that hybrid with spin–orbit coupling": {"electrons": 0.063, "holes": 0.025}}, "calculated_alignment": "between straddling and staggered, as one barrier is under 0.1 eV", "layers": [{"material": "LaGa₀.₅Sc₀.₅O₃", "is_an_ordered_model_of_an_alloy": true, "strains_along_the_cell_vectors_in_the_plane_percent": [-0.84, -0.84], "principal_strains_in_the_plane_percent": [-0.84, -0.84], "strain_along_the_growth_percent": 0.74, "mean_bonds_A": {"Ga–O": 1.988, "Sc–O": 2.079}, "mean_B_O_B_angles_degrees": {"in the plane": 154.0, "across the plane": 153.9}, "electronic_permittivity_r2scan": 4.63, "share_of_exact_exchange": 0.216, "orbitals_of_the_edges_r2scan": {"valence": {"O 2p": 0.956, "Ga 3d": 0.008, "La 5p": 0.022, "La 5d": 0.011}, "conduction": {"O 2s": 0.009, "O 2p": 0.021, "Sc 3d": 0.285, "La 5d": 0.16, "La 4f": 0.518}}, "gap_eV": {"r²SCAN": 4.872, "HSE06": 6.223, "dielectric-dependent hybrid": 6.631, "that hybrid with spin–orbit coupling": 6.63}, "structure_before_relaxing_A": {"symbols": ["O", "O", "O", "O", "O", "O", "O", "O", "O", "O", "O", "O", "Ga", "Sc", "Sc", "Ga", "La", "La", "La", "La"], "cell": [[5.574, 0.0, 0.0], [0.0, 5.574, 0.0], [0.0, 0.0, 7.989148]], "positions": [[1.25415, 1.53285, -0.199736], [4.04115, 1.25415, 0.199736], [1.53285, 4.31985, -0.199736], [4.31985, 4.04115, 0.199736], [0.27869, 0.0, 1.997287], [2.50831, 2.787, 1.997287], [1.25415, 1.53285, 4.19431], [4.04115, 1.25415, 3.794838], [1.53285, 4.31985, 4.19431], [4.31985, 4.04115, 3.794838], [-0.27869, 0.0, 5.991861], [3.06569, 2.787, 5.991861], [0.0, 0.0, 0.0], [2.787, 2.787, 0.0], [0.0, 0.0, 3.994574], [2.787, 2.787, 3.994574], [2.787, 0.0, 1.997287], [0.0, 2.787, 1.997287], [2.787, 0.0, 5.991861], [0.0, 2.787, 5.991861]]}, "structure_after_relaxing_A": {"symbols": ["O", "O", "O", "O", "O", "O", "O", "O", "O", "O", "O", "O", "Ga", "Sc", "Sc", "Ga", "La", "La", "La", "La"], "cell": [[5.574, 0.0, 0.0], [0.0, 5.574, 0.0], [0.044078, 0.0, 8.007997]], "positions": [[1.194182, 1.569601, 7.658556], [4.020217, 1.158101, 0.352818], [1.59786, 4.415899, 7.65518], [4.423896, 4.004399, 0.349442], [0.464872, 0.094722, 1.96096], [2.344166, 2.881722, 2.043038], [1.255256, 1.628899, 4.356816], [3.959143, 1.217399, 3.654557], [1.658935, 4.356601, 4.35344], [4.362821, 3.945101, 3.651181], [5.153205, -0.094722, 6.047037], [3.273911, 2.692278, 5.964959], [0.0, 0.0, 0.0], [2.787, 2.787, 0.0], [0.022039, 0.0, 4.003999], [2.809039, 2.787, 4.003999], [2.843754, -0.176635, 2.011365], [-0.034716, 2.610365, 1.992634], [2.774323, 0.176635, 5.996632], [0.078793, 2.963635, 6.015364]]}}, {"material": "YScO₃", "is_an_ordered_model_of_an_alloy": false, "strains_along_the_cell_vectors_in_the_plane_percent": [0.0, 0.0], "principal_strains_in_the_plane_percent": [0.0, 0.0], "strain_along_the_growth_percent": 0.3, "mean_bonds_A": {"Sc–O": 2.1}, "mean_B_O_B_angles_degrees": {"in the plane": 141.5, "across the plane": 136.8}, "electronic_permittivity_r2scan": 4.35, "share_of_exact_exchange": 0.23, "orbitals_of_the_edges_r2scan": {"valence": {"O 2p": 0.987, "Y 4d": 0.008}, "conduction": {"O 2p": 0.058, "Sc 3d": 0.831, "Y 4d": 0.11}}, "gap_eV": {"r²SCAN": 4.918, "HSE06": 6.171, "dielectric-dependent hybrid": 6.722, "that hybrid with spin–orbit coupling": 6.718}, "structure_before_relaxing_A": {"symbols": ["O", "O", "O", "O", "O", "O", "O", "O", "O", "O", "O", "O", "Sc", "Sc", "Sc", "Sc", "Y", "Y", "Y", "Y"], "cell": [[5.574, 0.0, 0.0], [0.0, 5.574, 0.0], [0.0, 0.0, 7.883]], "positions": [[1.25415, 1.53285, -0.197071], [4.04115, 1.25415, 0.197071], [1.53285, 4.31985, -0.197071], [4.31985, 4.04115, 0.197071], [0.278706, 0.0, 1.97075], [2.508294, 2.787, 1.97075], [1.25415, 1.53285, 4.138571], [4.04115, 1.25415, 3.744429], [1.53285, 4.31985, 4.138571], [4.31985, 4.04115, 3.744429], [-0.278706, 0.0, 5.91225], [3.065706, 2.787, 5.91225], [0.0, 0.0, 0.0], [2.787, 2.787, 0.0], [0.0, 0.0, 3.9415], [2.787, 2.787, 3.9415], [2.787, 0.0, 1.97075], [0.0, 2.787, 1.97075], [2.787, 0.0, 5.91225], [0.0, 2.787, 5.91225]]}, "structure_after_relaxing_A": {"symbols": ["O", "O", "O", "O", "O", "O", "O", "O", "O", "O", "O", "O", "Sc", "Sc", "Sc", "Sc", "Y", "Y", "Y", "Y"], "cell": [[5.574, 0.0, 0.0], [0.0, 5.574, 0.0], [0.0, 0.0, 7.906434]], "positions": [[1.086881, 1.703846, 7.373355], [3.873881, 1.083154, 0.53308], [1.700119, 4.490846, 7.373355], [4.487119, 3.870154, 0.53308], [0.717522, 0.310074, 1.976609], [2.069478, 3.097074, 1.976609], [1.086881, 1.703846, 4.486297], [3.873881, 1.083154, 3.420137], [1.700119, 4.490846, 4.486297], [4.487119, 3.870154, 3.420137], [4.856478, -0.310074, 5.929826], [3.504522, 2.476926, 5.929826], [0.0, 0.0, 0.0], [2.787, 2.787, 0.0], [-0.0, 0.0, 3.953217], [2.787, 2.787, 3.953217], [2.878202, -0.311174, 1.976609], [-0.091202, 2.475826, 1.976609], [2.695798, 0.311174, 5.929826], [0.091202, 3.098174, 5.929826]]}}], "superlattice": {"thicknesses_A": {"LaGa₀.₅Sc₀.₅O₃": 22.0, "YScO₃": 25.7}, "atoms_held": [1, 3, 6, 8, 11, 14, 17, 20, 23, 26, 29, 31, 34, 36, 39, 42, 45, 48, 51, 53, 56, 59, 63, 66, 70, 73, 76, 79, 82, 85, 89, 92, 95, 98, 102, 105, 108, 111, 115, 118], "structure_before_relaxing_A": {"symbols": ["O", "O", "O", "O", "O", "O", "O", "O", "O", "O", "O", "O", "O", "O", "O", "O", "O", "O", "O", "O", "O", "O", "O", "O", "O", "O", "O", "O", "O", "O", "O", "O", "O", "Ga", "Ga", "Ga", "Sc", "Sc", "Sc", "Sc", "Sc", "Ga", "Ga", "Ga", "La", "La", "La", "La", "La", "La", "La", "La", "La", "La", "La", "O", "O", "O", "O", "O", "O", "O", "O", "O", "O", "O", "O", "O", "O", "O", "O", "O", "O", "O", "O", "O", "O", "O", "O", "O", "O", "O", "O", "O", "O", "O", "O", "O", "O", "O", "O", "O", "O", "O", "Sc", "Sc", "Sc", "Sc", "Sc", "Sc", "Sc", "Sc", "Sc", "Sc", "Sc", "Sc", "Sc", "Y", "Y", "Y", "Y", "Y", "Y", "Y", "Y", "Y", "Y", "Y", "Y", "Y"], "cell": [[5.574, 0.0, 0.0], [0.0, 5.574, 0.0], [0.121214, 0.0, 47.717902]], "positions": [[1.271319, 1.569601, 47.368461], [1.194182, 1.569601, 7.658556], [1.23826, 1.569601, 15.666553], [4.064295, 1.158101, 8.360815], [4.108373, 1.158101, 16.368812], [1.674997, 4.415899, 47.365085], [1.59786, 4.415899, 7.65518], [1.641938, 4.415899, 15.663177], [4.467974, 4.004399, 8.357439], [4.512052, 4.004399, 16.365436], [0.464872, 0.094722, 1.96096], [0.50895, 0.094722, 9.968957], [0.553028, 0.094722, 17.976954], [2.344166, 2.881722, 2.043038], [2.388244, 2.881722, 10.051035], [2.432322, 2.881722, 18.059032], [1.255256, 1.628899, 4.356816], [1.299334, 1.628899, 12.364813], [1.343412, 1.628899, 20.37281], [3.959143, 1.217399, 3.654557], [4.003221, 1.217399, 11.662554], [4.047299, 1.217399, 19.670551], [1.658935, 4.356601, 4.35344], [1.703013, 4.356601, 12.361437], [1.747091, 4.356601, 20.369434], [4.362821, 3.945101, 3.651181], [4.406899, 3.945101, 11.659178], [4.450977, 3.945101, 19.667175], [5.153205, 5.479278, 6.047037], [5.197283, 5.479278, 14.055034], [3.273911, 2.692278, 5.964959], [3.317989, 2.692278, 13.972956], [3.362067, 2.692278, 21.980953], [0.0, -0.0, -0.0], [0.044078, -0.0, 8.007997], [0.088156, -0.0, 16.015994], [2.831078, 2.787, 8.007997], [2.875156, 2.787, 16.015994], [0.022039, -0.0, 4.003999], [0.066117, -0.0, 12.011996], [0.110195, -0.0, 20.019993], [2.809039, 2.787, 4.003999], [2.853117, 2.787, 12.011996], [2.897195, 2.787, 20.019993], [2.843754, 5.397365, 2.011365], [2.887832, 5.397365, 10.019362], [2.93191, 5.397365, 18.027359], [5.539284, 2.610365, 1.992634], [5.583362, 2.610365, 10.000631], [0.05344, 2.610365, 18.008628], [2.774323, 0.176635, 5.996632], [2.818401, 0.176635, 14.004629], [0.078793, 2.963635, 6.015364], [0.122871, 2.963635, 14.023361], [0.166949, 2.963635, 22.031358], [1.208096, 1.703846, 23.465521], [1.208096, 1.703846, 31.371955], [1.208096, 1.703846, 39.278389], [3.995096, 1.083154, 24.53168], [3.995096, 1.083154, 32.438114], [3.995095, 1.083154, 40.344548], [3.873881, 1.083154, 0.53308], [1.821334, 4.490846, 23.465521], [1.821333, 4.490846, 31.371955], [1.821334, 4.490846, 39.278389], [4.608334, 3.870154, 24.53168], [4.608334, 3.870154, 32.438114], [4.608334, 3.870154, 40.344548], [4.487119, 3.870154, 0.53308], [0.838736, 0.310074, 25.975209], [0.838736, 0.310074, 33.881643], [0.838736, 0.310074, 41.788077], [2.190692, 3.097074, 25.975209], [2.190692, 3.097074, 33.881643], [2.190692, 3.097074, 41.788077], [1.208096, 1.703846, 28.484897], [1.208096, 1.703846, 36.391331], [1.208096, 1.703846, 44.297765], [3.995096, 1.083154, 27.418737], [3.995096, 1.083154, 35.325171], [3.995095, 1.083154, 43.231605], [1.821333, 4.490846, 28.484897], [1.821334, 4.490846, 36.391331], [1.821333, 4.490846, 44.297765], [4.608334, 3.870154, 27.418737], [4.608334, 3.870154, 35.325171], [4.608334, 3.870154, 43.231605], [4.977692, 5.263926, 22.021992], [4.977692, 5.263926, 29.928426], [4.977693, 5.263926, 37.83486], [4.977693, 5.263926, 45.741294], [3.625737, 2.476926, 29.928426], [3.625737, 2.476926, 37.83486], [3.625737, 2.476926, 45.741294], [0.121214, -0.0, 23.9986], [0.121214, -0.0, 31.905034], [0.121214, -0.0, 39.811468], [2.908214, 2.787, 23.9986], [2.908214, 2.787, 31.905034], [2.908214, 2.787, 39.811468], [2.787, 2.787, -0.0], [0.121214, -0.0, 27.951817], [0.121214, -0.0, 35.858251], [0.121214, -0.0, 43.764685], [2.908214, 2.787, 27.951817], [2.908214, 2.787, 35.858251], [2.908214, 2.787, 43.764685], [2.999416, 5.262826, 25.975209], [2.999416, 5.262826, 33.881643], [2.999416, 5.262826, 41.788077], [5.604013, 2.475826, 25.975209], [5.604012, 2.475826, 33.881643], [5.604012, 2.475826, 41.788077], [2.817012, 0.311174, 22.021992], [2.817012, 0.311174, 29.928426], [2.817012, 0.311174, 37.83486], [2.817012, 0.311174, 45.741294], [0.212416, 3.098174, 29.928426], [0.212416, 3.098174, 37.83486], [0.212416, 3.098174, 45.741294]]}, "structure_after_relaxing_A": {"symbols": ["O", "O", "O", "O", "O", "O", "O", "O", "O", "O", "O", "O", "O", "O", "O", "O", "O", "O", "O", "O", "O", "O", "O", "O", "O", "O", "O", "O", "O", "O", "O", "O", "O", "Ga", "Ga", "Ga", "Sc", "Sc", "Sc", "Sc", "Sc", "Ga", "Ga", "Ga", "La", "La", "La", "La", "La", "La", "La", "La", "La", "La", "La", "O", "O", "O", "O", "O", "O", "O", "O", "O", "O", "O", "O", "O", "O", "O", "O", "O", "O", "O", "O", "O", "O", "O", "O", "O", "O", "O", "O", "O", "O", "O", "O", "O", "O", "O", "O", "O", "O", "O", "Sc", "Sc", "Sc", "Sc", "Sc", "Sc", "Sc", "Sc", "Sc", "Sc", "Sc", "Sc", "Sc", "Y", "Y", "Y", "Y", "Y", "Y", "Y", "Y", "Y", "Y", "Y", "Y", "Y"], "cell": [[5.574, 0.0, 0.0], [0.0, 5.574, 0.0], [0.121214, 0.0, 47.717902]], "positions": [[1.22079, 1.618378, 47.264111], [1.194182, 1.569601, 7.658556], [1.238897, 1.565071, 15.670553], [4.064295, 1.158101, 8.360815], [4.106822, 1.155861, 16.364195], [1.725955, 4.463644, 47.260811], [1.59786, 4.415899, 7.65518], [1.636844, 4.408148, 15.656959], [4.467974, 4.004399, 8.357439], [4.50905, 4.000524, 16.35252], [0.46843, 0.095699, 1.92173], [0.50895, 0.094722, 9.968957], [0.553705, 0.083242, 17.977227], [2.348717, 2.87516, 2.011539], [2.388244, 2.881722, 10.051035], [2.428499, 2.899221, 18.072334], [1.258881, 1.614537, 4.343946], [1.299334, 1.628899, 12.364813], [1.366221, 1.617521, 20.380728], [3.957988, 1.200833, 3.654142], [4.003221, 1.217399, 11.662554], [4.046183, 1.201913, 19.644643], [1.65844, 4.34182, 4.341805], [1.703013, 4.356601, 12.361437], [1.827451, 4.425908, 20.429849], [4.367952, 3.927948, 3.647878], [4.406899, 3.945101, 11.659178], [4.501753, 3.907427, 19.633198], [5.156433, 5.473207, 6.037918], [5.197283, 5.479278, 14.055034], [3.273094, 2.685195, 5.960776], [3.317989, 2.692278, 13.972956], [3.4225, 2.546082, 21.967199], [-0.033449, 0.0108, -0.057981], [0.044078, 0.0, 8.007997], [0.086756, -0.007527, 16.014662], [2.831078, 2.787, 8.007997], [2.874555, 2.786551, 16.016742], [0.022458, -0.014606, 3.989711], [0.066117, 0.0, 12.011996], [0.099732, 0.001117, 20.024641], [2.812392, 2.773779, 3.992507], [2.853117, 2.787, 12.011996], [2.922982, 2.804533, 20.033658], [2.840447, 5.372402, 2.01169], [2.887832, 5.397365, 10.019362], [2.930898, 5.39121, 18.034589], [5.547705, 2.57878, 1.987415], [5.583362, 2.610365, 10.000631], [0.054728, 2.590434, 17.978041], [2.77576, 0.171148, 5.991346], [2.818401, 0.176635, 14.004629], [0.079556, 2.956385, 6.008795], [0.122871, 2.963635, 14.023361], [0.174581, 3.002357, 21.962039], [1.268467, 1.667316, 23.517276], [1.208096, 1.703846, 31.371955], [1.212479, 1.703455, 39.275012], [4.069442, 1.138234, 24.535285], [3.995096, 1.083154, 32.438114], [4.001962, 1.099458, 40.358377], [3.949665, 1.080147, 0.365734], [1.89315, 4.541339, 23.468528], [1.821333, 4.490846, 31.371955], [1.814952, 4.492017, 39.277227], [4.629345, 3.881649, 24.50873], [4.608334, 3.870154, 32.438114], [4.595517, 3.887543, 40.364865], [4.500558, 3.924403, 0.346807], [0.860326, 0.310638, 25.992196], [0.838736, 0.310074, 33.881643], [0.846826, 0.327248, 41.806248], [2.188289, 3.120181, 25.970423], [2.190692, 3.097074, 33.881643], [2.173305, 3.112068, 41.800016], [1.206783, 1.709893, 28.483381], [1.208096, 1.703846, 36.391331], [1.196271, 1.720907, 44.34986], [4.000672, 1.099009, 27.407048], [3.995096, 1.083154, 35.325171], [4.003148, 1.107685, 43.236454], [1.806444, 4.485545, 28.506899], [1.821334, 4.490846, 36.391331], [1.819226, 4.503507, 44.345488], [4.593732, 3.891116, 27.39766], [4.608334, 3.870154, 35.325171], [4.58918, 3.89907, 43.25387], [5.037835, 5.431789, 22.017113], [4.972381, 5.265784, 29.928911], [4.977693, 5.263926, 37.83486], [5.011338, 5.308072, 45.775015], [3.626398, 2.480417, 29.924734], [3.625737, 2.476926, 37.83486], [3.593909, 2.494944, 45.730393], [0.170846, -0.0095, 24.022829], [0.121214, 0.0, 31.905034], [0.125267, 0.008078, 39.821885], [2.902008, 2.800243, 24.010524], [2.908214, 2.787, 31.905034], [2.900467, 2.793736, 39.819182], [2.820607, 2.794848, -0.04175], [0.12369, 0.003309, 27.955249], [0.121214, 0.0, 35.858251], [0.129465, 0.017005, 43.787855], [2.903915, 2.801145, 27.948229], [2.908214, 2.787, 35.858251], [2.883392, 2.793548, 43.773197], [3.026084, 5.285704, 25.942259], [2.999416, 5.262826, 33.881643], [3.012736, 5.273749, 41.803608], [5.597902, 2.473716, 25.980038], [5.604012, 2.475826, 33.881643], [5.58036, 2.488677, 41.811833], [2.837819, 0.312495, 21.926998], [2.81514, 0.315104, 29.929638], [2.817012, 0.311174, 37.83486], [2.810398, 0.305558, 45.799871], [0.216191, 3.10143, 29.932954], [0.212416, 3.098174, 37.83486], [0.190418, 3.113976, 45.813759]]}}, "run_times": ["r²SCAN relaxation of a strained layer in the DFT code, 4 runs (20 atoms): 25 to 100 s each on 16 vCPUs (AMD EPYC, Intel Xeon).", "r²SCAN bands and permittivity of a strained layer in the DFT code, 2 runs (20 atoms): 109 to 126 s each on 16 vCPUs (AMD EPYC, Intel Xeon).", "r²SCAN, HSE06, dielectric-dependent hybrid and spin–orbit levels of a strained layer in the DFT code, 2 runs (20 atoms): 239 to 325 s each on 16 vCPUs (AMD EPYC, Intel Xeon).", "r²SCAN relaxation of the superlattice (120 atoms): 257 s on 16 vCPUs (Intel Xeon)."]}